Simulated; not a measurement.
{"formula": "Fr2NaMo3F12", "space_group": "R-3m", "property": "refractive index and optical absorption", "method": {"name": "r²SCAN+U by independent particles, moved to HSE06's gap, without excitons, local fields, phonons or spin–orbit coupling", "program": "dft", "known_error": "We have no test on magnets, and in our tests on 54 other crystals with direct gaps over 1.2 eV, it missed the refractive index measured below the gap by 3% on average."}, "notes": ["In a magnet one shift for all transitions is crude, and those within an ion's own shell, which colour many such crystals, are missing.", "Spin–orbit coupling, which is left out, may change the gap and this spectrum.", "The onsets share the error of HSE06's gap. In our one test on a magnet of a 4d or 5d metal HSE06's gap was about 2 eV wider than the measured one, and in 44 magnetic insulators of 3d metals it missed by 0.7 eV on average.", "The remaining notes are on the crystal's structure and ground state.", "Nearly all the compounds of Fr from which the hull is built are copies of like elements' compounds, so a missing competing phase is likelier than usual.", "The gap in r²SCAN+U may be too narrow, but a U on Mo or W can also open a gap in a crystal that is really a metal.", "r²SCAN+U can choose the wrong magnetic order, or give one to a crystal that really has none."], "caution": "The crystal's structure or ground state is in some doubt; see the notes after the results.", "structure": {"cell": {"a": 7.737, "c": 19.25}, "sites": [["Fr", "6c", 0, 0, 0.369], ["Na", "3a", 0, 0, 0], ["Mo", "9d", 0.5, 0, 0.5], ["F", "18h", 0.1337, 0.8663, 0.1844], ["F", "18h", 0.1442, 0.8558, 0.9373]], "relaxed_in": "r²SCAN+U (U = 2.7 eV on Mo)", "starting_structure": "a guess, made by putting other elements into another crystal's structure, with its cell estimated from like compounds, by learned potentials and a fit to DFT's volumes"}, "values": {"refractive_index_at_long_wavelengths": 1.56, "electronic_permittivity": 2.43, "refractive_index_at_589_nm": 1.57, "refractive_index_at_589_nm_by_polarisation": {"across c": 1.56, "along c": 1.59}, "birefringence_at_long_wavelengths": 0.028, "birefringence_at_589_nm": 0.029, "abbe_number": 54, "onset_of_direct_absorption_at_1_per_μm_eV": 4.77, "onset_above_band_gap_eV": 1.28, "onset_of_direct_absorption_at_10_per_μm_eV": 7.65, "direct_absorption_at_589_nm_per_μm": 0, "efficiency_of_an_ideal_solar_cell_0.5_μm_thick_by_direct_absorption_percent": 0.0}, "ground_state": {"method": "r²SCAN+U", "program": "dft", "energy_above_hull_meV_per_atom": 2, "magnetic_order": "ferromagnetic", "kind_of_order_is_decided_in_this_method": false}, "notes_on_the_results": {"notes": ["Every transition is moved up by 0.12 eV, which makes the least direct gap 3.76 eV, as in HSE06. The band gap in HSE06 is 3.48 eV, and without a phonon or the flip of a spin nothing is absorbed between the two.", "The transition across r²SCAN+U's least direct gap, at Γ, is forbidden or nearly so: its Kane energy 2|p|²/m is under 0.01 eV. No transition at that point up to 3.0 eV higher has a mean Kane energy of 1 eV.", "Direct absorption that is under 1 per μm, but can still matter in a thick piece, begins at the least direct gap of 3.76 eV.", "Some polarisation reaches 1 per μm at 4.75 eV, and at 6.48 eV all of them do, a spread of 1.74 eV. By axis, it is first reached at 4.75 eV across c and 6.48 eV along c.", "Up to 11 eV, the mean ε₂, smoothed by 0.1 eV, has peaks of 0.22 at 5.1 eV and 2.9 at 9.7 eV.", "The remaining notes are on the crystal's structure and ground state.", "The magnetic order is undecided, since the lowest states are too close to rank with confidence."]}, "run_times": {"this_property": ["HSE06 single point with band energies (18 atoms, 16 k-points, bands at 3 k-points, spin-polarised): 44 s on 32 vCPUs (Intel Xeon).", "PBEsol+U single point (18 atoms, 2×2×2 k-mesh, spin-polarised): 17 s on 4 vCPUs (Intel Xeon).", "HSE06 single point (18 atoms, 16 k-points, spin-polarised): 25 s on 16 vCPUs (AMD EPYC).", "r²SCAN+U single point with independent-particle optics, 2 runs (18 atoms, 128 k-points, spin-polarised): 38 s (1 k-point for the optics, 51 empty bands) and 8.2 min (81 empty bands, k·p interpolation between the k-points) on 16 vCPUs (Intel Xeon).", "Together these used 2.9 vCPU-hours."]}}